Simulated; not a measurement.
{"formula": "La6Ge2Si", "space_group": "Immm", "property": "Bader charges", "method": {"name": "r²SCAN, with Bader's analysis of the density", "program": "our DFT code", "known_error": "In our tests on over 100 crystals, our DFT code's and VASP's mean charges of an element differed by 0.01 e in the median, and by about 0.3 e at most, in perchlorates, where our DFT code's match a calculation with all the electrons."}, "notes": ["Sites are numbered by element in the order of the structure's list, and are given only where an element's atoms differ by 0.05 e or more.", "A Bader charge is not an oxidation state: in a salt it's usually smaller, and in an alloy it also counts how the atoms share the space.", "Our own script averages the atoms' charges, and gives any maximum of the density on a bond between two like atoms of a non-metal or metalloid to those atoms.", "Electrons between the atoms, as in an electride, count as an atom's unless the density has a maximum there."], "structure": {"cell": {"a": 9.859, "b": 10.417, "c": 10.519}, "sites": [["La", "8l", 0, 0.3057, 0.2539], ["La", "8m", 0.2184, 0, 0.1724], ["La", "8n", 0.2602, 0.3246, 0], ["Ge", "4g", 0, 0.1294, 0], ["Ge", "4i", 0, 0, 0.382], ["Si", "2b", 0, 0.5, 0.5], ["Si", "2d", 0.5, 0, 0.5]], "relaxed_in": "r²SCAN", "starting_structure": "a calculated one from the Alexandria database"}, "values": {"mean_charges_e": {"La": 0.85, "Ge": -1.52, "Si": -2.08}, "charges_of_unlike_sites_e": {"La1": 0.71, "La2": 0.93, "La3": 0.92, "Si1": -2.18, "Si2": -1.99}, "mean_basin_volumes_Å3": {"La": 29.1, "Ge": 29.2, "Si": 37.3}}, "ground_state": {"method": "r²SCAN", "program": "our DFT code", "energy_above_hull_meV_per_atom": 96, "magnetic_order": "none"}, "run_times": {"this_property": ["Our DFT code, r²SCAN single point with Bader charges (18 atoms, 192 k-points): 20 s on 16 vCPUs (AMD EPYC)."]}}